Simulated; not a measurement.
{"formula": "Yb2Ti2O7", "space_group": "Fd-3m", "property": "the elastic constants, and the bulk, shear and Young's moduli, in a hybrid", "method": {"name": "small strains in a hybrid, starting from the crystal as relaxed in r²SCAN0", "program": "dft", "run_in": "r²SCAN0", "as_run": ["The DFT code strained the relaxed crystal in r²SCAN0. Its stresses aren't corrected for its coarse k-mesh, since r²SCAN may not hold this insulator's state."], "in_general": "The crystal is strained slightly along each independent direction, in the hybrid that relaxed it and its own magnetic order. Each cell's atoms are relaxed on a coarse k-mesh, and r²SCAN's change of stress on a fine one corrects for that, except in a magnetic or correlated insulator, or where a strain nearly closes r²SCAN's gap. The moduli are Hill's means at 0 K. The DFT code relaxes the crystal and each strained cell's atoms, and gives the stresses. Our own scripts combine them and fit the constants."}, "caution": "Some of these results are doubtful; see the notes after them.", "structure": {"origin_choice": 2, "cell": {"a": 9.964}, "sites": [["Yb", "16c", 0, 0, 0], ["Ti", "16d", 0.5, 0.5, 0.5], ["O", "8a", 0.125, 0.125, 0.125], ["O", "48f", 0.4189, 0.125, 0.125]], "relaxed_in": "r²SCAN0", "starting_structure": "a measured one from the Crystallography Open Database"}, "values": {"bulk_modulus_in_GPa": 224, "shear_modulus_in_GPa": 122, "Young's_modulus_in_GPa": 310}, "notes_on_the_results": {"notes": ["The DFT code strained the relaxed crystal in r²SCAN0. Its stresses aren't corrected for its coarse k-mesh, since r²SCAN may not hold this insulator's state.", "Elastic constants in GPa (atoms relaxed under strains of about 1%): C₁₁ = 404, C₁₂ = 134, C₄₄ = 114.", "A polycrystal, by Hill's mean: bulk modulus 224 GPa, shear modulus 122 GPa, Young's modulus 310 GPa, Poisson's ratio 0.27."]}, "run_times": {"this_calculation": ["r²SCAN0 relaxation in a fixed cell for the elastic constants, 3 runs (22 atoms, 3×3×3 k-mesh, spin-polarised): from 2.6 min (1 step) to 24 min (6 steps) on 16 vCPUs, summing to 43 min."]}}